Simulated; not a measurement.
{"material": "amorphous Al₂Hf₂O₇ on monolayer MoTe₂", "family": "amorphous insulators on monolayer channels", "design": {"channel": "MoTe2", "host": "Al", "guest": "Hf", "share": 0.5, "nitrogen": 0}, "what": "one periodic stack of amorphous Al₂Hf₂O₇ and monolayer MoTe₂, with two interfaces", "formula": "Al28Hf28Mo12H8O102Te24", "method": "A stack is periodic, with one perfect trigonal prismatic sheet of 12 formula units between the two faces of a film of the insulator. The film was melted and quenched alone by the learned potential PET-MAD, with every mass set to 25 u, and four hydrogens on each face, which extra anions balance (two H₂O in an oxide). Restraints kept it within 21 Å, the anions apart, and each hydrogen on an anion near its face. That potential, with D3's dispersion, laid the sheet on the film and set the stack's height. Then r²SCAN+rVV10 relaxed its atoms for up to about eight steps at Γ, and r²SCAN at one other k-point lined up the sheet and the film's middle by the potentials at their atoms. The insulator's edges are medians over 6 cells of the glass alone, which PET-MAD quenched and r²SCAN relaxed. They are from PBE0 with 1/ε∞ of exact exchange, in one snapshot of PET-MAD's zero-point and 300 K vibrations. The sheet is cut from the 2H crystal, as r²SCAN+rVV10 relaxes that. Its edges are the free sheet's in HSE06, each moved as spin–orbit coupling moves r²SCAN's. The code is our DFT code, but for the crystal, the spin–orbit shifts and the glass's ε∞, which are VASP's.", "check_against_measurements": {"summary": "This method failed its check, against 20 barriers for holes by photoemission on MoS₂ and WS₂ of one or more layers. A change of insulator was 1.31 eV off (root mean square), where 0.5 was allowed and predicting no change gives 1.28. The values were 1.0 eV off, and the worst, one each of TiO₂ and ZnO, 2.5 eV. Three changes of channel on silica were 0.95 eV off, against 0.57. Six conduction edges by internal photoemission were from 0.4 eV too low to 1.4 eV too high. These figures are from before hydrogen was tethered to the anions in the melt. The channel's gap, which the barrier for electrons subtracts, is unchecked, as are the density, the permittivity and the bonds.", "properties": {}}, "caveats": ["The barriers rest on the dipoles of the film's faces, which the potential and the assumed amount of hydrogen set, and the standard errors leave that out. The potential feels no long-range field, and nothing keeps a film unpolarised. So a stack's barriers are for the film's middle, between faces whose own can differ by 2 eV. An insulator that is grown on a sheet may meet it quite differently, and its screening of the sheet's gap isn't included.", "A stack has a gap if r²SCAN gives it over 0.3 eV at its one k-point. The others are averaged in, and the mean is unsound if they are the majority.", "By our own rule, a cell is partly crystallised if its cations' strongest Bragg peak is over half a perfect crystal's. Glassy ones have 0.15 to 0.4 of it, and some lie between.", "The hybrid's gaps of these glasses can miss those of real films by about 2 eV either way. Silica's is 9.9 eV against a measured 8.9 (Afanas'ev and Stesmans, 2000).", "The quick quench leaves defects in some films, such as molecules of water, or silicon with under four anions."], "this_stack": {"electron_barrier_ev": 1.796, "hole_barrier_ev": 3.473, "r2scan_gap_at_one_k_point_ev": 1.464}, "mean_of_all_stacks": {"electron_barrier_ev": 1.76, "hole_barrier_ev": 3.509, "percent_with_a_gap": 100.0}, "partly_crystallised": false, "strongest_bragg_peak_of_the_cations": 0.197, "closest_pair_across_without_hydrogen": {"atoms": "Te–O", "angstrom": 3.11}, "hydrogens_on_no_anion": 0, "oxygens_with_two_or_more_hydrogens": 0, "quench_ps": 14.4, "structure_from_learned_potential": {"lattice_angstrom": [[12.271, 0.0, 0.0], [-6.135, 10.627, 0.0], [0.0, 0.0, 24.783]], "sites_fractional": [["Mo", 0.1592, 0.6671, 0.0727], ["Te", 0.8217, 0.3309, 0.0021], ["Te", 0.8257, 0.334, 0.1452], ["Mo", 0.3255, 1.0, 0.0724], ["Te", 0.9937, 0.6658, 0.9991], ["Te", 0.9937, 0.6686, 0.1453], ["Mo", 0.1601, 0.1676, 0.0718], ["Te", 0.8276, 0.8345, 0.9988], ["Te", 0.8265, 0.8341, 0.1439], ["Mo", 0.3264, 0.5004, 0.0723], ["Te", 0.9934, 0.1688, 0.9991], ["Te", 0.9939, 0.1671, 0.1445], ["Mo", 0.4941, 0.8336, 0.0726], ["Te", 0.1586, 0.5003, 0.9999], ["Te", 0.1598, 0.5003, 0.1449], ["Mo", 0.4931, 0.3341, 0.0719], ["Te", 0.1599, 0.9991, 0.9995], ["Te", 0.1579, 0.0004, 0.1439], ["Mo", 0.6596, 0.6689, 0.0709], ["Te", 0.3268, 0.3337, 0.9996], ["Te", 0.327, 0.334, 0.1448], ["Mo", 0.827, 0.001, 0.0719], ["Te", 0.4913, 0.6666, 0.9992], ["Te", 0.4936, 0.6666, 0.1448], ["Mo", 0.6572, 0.165, 0.0734], ["Te", 0.3271, 0.8329, 0.0007], ["Te", 0.3269, 0.8335, 0.1448], ["Mo", 0.8277, 0.5016, 0.0724], ["Te", 0.4926, 0.1662, 0.0001], ["Te", 0.4904, 0.1663, 0.1448], ["Mo", 0.9927, 0.8327, 0.0716], ["Te", 0.6607, 0.5005, 0.9996], ["Te", 0.6616, 0.5051, 0.1426], ["Mo", 0.9923, 0.3337, 0.0726], ["Te", 0.6595, 0.0001, 0.9995], ["Te", 0.6604, 0.9993, 0.1453], ["O", 0.0863, 0.1436, 0.7778], ["O", 0.0075, 0.3111, 0.4836], ["Hf", 0.7546, 0.0072, 0.8247], ["O", 0.4575, 0.2254, 0.3556], ["Hf", 0.4631, 0.1575, 0.4342], ["Al", 0.4628, 0.6182, 0.4605], ["O", 0.0811, 0.842, 0.4523], ["O", 0.6119, 0.6066, 0.3463], ["O", 0.9337, 0.1141, 0.5983], ["O", 0.7613, 0.4818, 0.4542], ["O", 0.6399, 0.2182, 0.397], ["O", 0.8714, 0.7277, 0.6231], ["Hf", 0.7434, 0.394, 0.7454], ["O", 0.7088, 0.834, 0.4312], ["Hf", 0.5335, 0.0815, 0.8057], ["Al", 0.4724, 0.559, 0.3025], ["O", 0.3744, 0.0704, 0.8298], ["Al", 0.8832, 0.2318, 0.3552], ["O", 0.6309, 0.3716, 0.5984], ["Hf", 0.6957, 0.5404, 0.2923], ["O", 0.8159, 0.7413, 0.741], ["O", 0.3116, 0.435, 0.7291], ["O", 0.5418, 0.515, 0.2531], ["O", 0.5108, 0.0198, 0.469], ["Al", 0.0996, 0.1861, 0.5972], ["Hf", 0.5093, 0.4355, 0.8105], ["Al", 0.4747, 0.2432, 0.5928], ["O", 0.7229, 0.4284, 0.3436], ["Hf", 0.4661, 0.5891, 0.6925], ["O", 0.1446, 0.5989, 0.8184], ["Al", 0.8234, 0.9608, 0.5719], ["Hf", 0.9793, 0.0715, 0.7137], ["Hf", 0.0197, 0.7049, 0.6021], ["O", 0.4941, 0.7654, 0.4904], ["O", 0.5768, 0.776, 0.7336], ["O", 0.0394, 0.2567, 0.3509], ["O", 0.6979, 0.1439, 0.8518], ["O", 0.9181, 0.6916, 0.5292], ["O", 0.5197, 0.1295, 0.5906], ["O", 0.3193, 0.759, 0.3557], ["O", 0.2938, 0.1021, 0.4865], ["O", 0.4796, 0.9188, 0.5616], ["Al", 0.2445, 0.7691, 0.8241], ["Al", 0.3006, 0.5858, 0.3542], ["O", 0.315, 0.4521, 0.3258], ["O", 0.0268, 0.3546, 0.6226], ["O", 0.4425, 0.6598, 0.3955], ["O", 0.6679, 0.0588, 0.6297], ["O", 0.1666, 0.6674, 0.6362], ["O", 0.3582, 0.486, 0.4958], ["O", 0.4631, 0.1031, 0.2746], ["O", 0.7342, 0.0106, 0.5232], ["O", 0.737, 0.4917, 0.6788], ["Al", 0.4798, 0.7946, 0.3472], ["O", 0.8503, 0.6982, 0.2853], ["O", 0.2056, 0.8085, 0.8844], ["O", 0.6444, 0.8181, 0.8342], ["O", 0.6246, 0.9268, 0.3465], ["Hf", 0.9914, 0.4158, 0.5405], ["O", 0.204, 0.3075, 0.5563], ["O", 0.3228, 0.6495, 0.7085], ["Al", 0.7788, 0.4134, 0.6259], ["Al", 0.6886, 0.684, 0.4069], ["Al", 0.6589, 0.8547, 0.4964], ["O", 0.2137, 0.2831, 0.4164], ["O", 0.4733, 0.466, 0.8836], ["O", 0.086, 0.8662, 0.3394], ["Al", 0.0394, 0.5003, 0.4139], ["Al", 0.8034, 0.7309, 0.5562], ["O", 0.1436, 0.0729, 0.5853], ["Al", 0.4843, 0.9874, 0.6239], ["Al", 0.7558, 0.3768, 0.4041], ["O", 0.7811, 0.9076, 0.6501], ["O", 0.4798, 0.8911, 0.6801], ["O", 0.1745, 0.5221, 0.5607], ["Al", 0.9184, 0.8088, 0.338], ["Hf", 0.026, 0.1981, 0.4358], ["O", 0.5698, 0.5899, 0.7686], ["O", 0.479, 0.4267, 0.6704], ["Hf", 0.6678, 0.9545, 0.6938], ["O", 0.9236, 0.5124, 0.5936], ["O", 0.415, 0.8664, 0.8106], ["O", 0.9233, 0.9042, 0.5425], ["O", 0.1345, 0.2078, 0.6691], ["Hf", 0.1774, 0.5155, 0.6507], ["O", 0.8188, 0.9456, 0.7661], ["O", 0.8002, 0.3249, 0.6762], ["Hf", 0.6026, 0.2328, 0.3147], ["Al", 0.0818, 0.2175, 0.8377], ["Al", 0.6294, 0.5112, 0.6331], ["Al", 0.6942, 0.7548, 0.7737], ["Al", 0.7628, 0.9468, 0.3767], ["Hf", 0.8503, 0.2143, 0.6359], ["O", 0.6612, 0.4276, 0.8069], ["O", 0.0832, 0.111, 0.4845], ["O", 0.1653, 0.3762, 0.836], ["O", 0.1952, 0.797, 0.7607], ["O", 0.8958, 0.368, 0.3891], ["Al", 0.0128, 0.5178, 0.7746], ["O", 0.2232, 0.9382, 0.2584], ["O", 0.2327, 0.0752, 0.7228], ["Al", 0.8042, 0.7807, 0.6712], ["O", 0.8047, 0.2691, 0.5638], ["O", 0.355, 0.1843, 0.6412], ["Hf", 0.6283, 0.1133, 0.532], ["O", 0.8754, 0.3709, 0.7922], ["Hf", 0.9364, 0.6572, 0.4522], ["O", 0.1691, 0.5018, 0.3921], ["O", 0.2769, 0.7927, 0.4676], ["O", 0.5968, 0.5926, 0.4613], ["Al", 0.2046, 0.2954, 0.3442], ["O", 0.0982, 0.8047, 0.6745], ["Al", 0.2861, 0.4727, 0.5566], ["Hf", 0.2798, 0.7942, 0.6922], ["O", 0.6499, 0.363, 0.2516], ["O", 0.324, 0.0016, 0.3873], ["O", 0.4354, 0.3294, 0.5483], ["O", 0.8448, 0.1048, 0.4021], ["O", 0.6725, 0.5708, 0.5628], ["O", 0.9186, 0.1667, 0.8458], ["O", 0.0444, 0.6419, 0.3923], ["O", 0.5997, 0.2123, 0.7527], ["O", 0.3462, 0.5317, 0.6232], ["O", 0.6403, 0.6562, 0.6592], ["O", 0.1457, 0.8723, 0.5732], ["O", 0.4612, 0.3275, 0.4476], ["O", 0.3676, 0.2754, 0.7799], ["Hf", 0.3171, 0.2743, 0.7007], ["O", 0.7532, 0.1775, 0.3091], ["O", 0.1648, 0.1509, 0.8715], ["O", 0.8474, 0.1252, 0.7057], ["O", 0.9917, 0.9251, 0.6892], ["O", 0.9456, 0.3846, 0.8987], ["Hf", 0.6007, 0.4308, 0.5032], ["Hf", 0.3045, 0.0774, 0.3158], ["Al", 0.422, 0.8622, 0.4971], ["O", 0.3324, 0.9532, 0.6495], ["O", 0.8434, 0.7103, 0.3991], ["O", 0.4314, 0.677, 0.2967], ["O", 0.5973, 0.2525, 0.4991], ["O", 0.6299, 0.9952, 0.7714], ["O", 0.9324, 0.5938, 0.7552], ["O", 0.9949, 0.5261, 0.4802], ["O", 0.0911, 0.4737, 0.727], ["Al", 0.4981, 0.7849, 0.7977], ["O", 0.8651, 0.9138, 0.3434], ["Hf", 0.2942, 0.2685, 0.4881], ["Hf", 0.0062, 0.7856, 0.7456], ["O", 0.702, 0.7981, 0.5523], ["O", 0.3915, 0.6349, 0.8183], ["Hf", 0.2391, 0.5096, 0.7833], ["Hf", 0.2129, 0.8142, 0.3998], ["Hf", 0.2249, 0.0777, 0.8031], ["O", 0.2243, 0.1805, 0.312], ["Hf", 0.1937, 0.9967, 0.6449], ["Al", 0.8578, 0.2781, 0.8497], ["O", 0.0736, 0.9075, 0.8042], ["Hf", 0.1031, 0.9632, 0.5127], ["H", 0.1114, 0.8554, 0.3027], ["H", 0.5845, 0.334, 0.2247], ["H", 0.2845, 0.9259, 0.2394], ["H", 0.7031, 0.0845, 0.313], ["H", 0.2099, 0.1852, 0.9048], ["H", 0.2513, 0.8962, 0.8934], ["H", 0.4328, 0.5154, 0.8887], ["H", 0.0218, 0.4581, 0.8871]]}, "structure_after_r2scan": {"lattice_angstrom": [[12.271, 0.0, 0.0], [-6.135, 10.627, 0.0], [0.0, 0.0, 24.783]], "sites_fractional": [["Mo", 0.0905, 0.5696, 0.0702], ["Te", 0.7585, 0.2351, 0.9971], ["Te", 0.7568, 0.2356, 0.1417], ["Mo", 0.2576, 0.9028, 0.0683], ["Te", 0.9264, 0.5724, 0.9968], ["Te", 0.9236, 0.5702, 0.1423], ["Mo", 0.0885, 0.0682, 0.0696], ["Te", 0.7568, 0.7362, 0.9963], ["Te", 0.7562, 0.7349, 0.1425], ["Mo", 0.2599, 0.4046, 0.0712], ["Te", 0.9236, 0.0686, 0.9963], ["Te", 0.9238, 0.0683, 0.143], ["Mo", 0.425, 0.7364, 0.0702], ["Te", 0.0935, 0.4028, 0.9987], ["Te", 0.0906, 0.4022, 0.1428], ["Mo", 0.4234, 0.2315, 0.0673], ["Te", 0.0896, 0.9031, 0.9964], ["Te", 0.09, 0.902, 0.1419], ["Mo", 0.5893, 0.571, 0.0687], ["Te", 0.257, 0.237, 0.9989], ["Te", 0.259, 0.2339, 0.142], ["Mo", 0.7587, 0.9029, 0.0695], ["Te", 0.4219, 0.5706, 0.9978], ["Te", 0.4258, 0.5712, 0.1437], ["Mo", 0.59, 0.0688, 0.0687], ["Te", 0.258, 0.7339, 0.9975], ["Te", 0.258, 0.7376, 0.1422], ["Mo", 0.761, 0.4037, 0.0684], ["Te", 0.4246, 0.067, 0.9945], ["Te", 0.4241, 0.0685, 0.141], ["Mo", 0.923, 0.7362, 0.0693], ["Te", 0.5929, 0.4031, 0.9962], ["Te", 0.5879, 0.4003, 0.1373], ["Mo", 0.9243, 0.2342, 0.0697], ["Te", 0.592, 0.9028, 0.9967], ["Te", 0.5921, 0.9042, 0.1423], ["O", 0.1086, 0.1773, 0.775], ["O", 0.0249, 0.3331, 0.4842], ["Hf", 0.7731, 0.0228, 0.8286], ["O", 0.4806, 0.2515, 0.3573], ["Hf", 0.48, 0.1795, 0.4343], ["Al", 0.4773, 0.6397, 0.4606], ["O", 0.0973, 0.8637, 0.4528], ["O", 0.6306, 0.633, 0.3473], ["O", 0.9469, 0.1332, 0.5987], ["O", 0.7783, 0.5022, 0.4578], ["O", 0.6589, 0.2399, 0.399], ["O", 0.8846, 0.7484, 0.6246], ["Hf", 0.7583, 0.4097, 0.7456], ["O", 0.7242, 0.8571, 0.4328], ["Hf", 0.5468, 0.0972, 0.8061], ["Al", 0.493, 0.5814, 0.3019], ["O", 0.3899, 0.0952, 0.827], ["Al", 0.9016, 0.2562, 0.3561], ["O", 0.6446, 0.3917, 0.5999], ["Hf", 0.7196, 0.5674, 0.2947], ["O", 0.8243, 0.7626, 0.7437], ["O", 0.3149, 0.4552, 0.7251], ["O", 0.5664, 0.5367, 0.2545], ["O", 0.5246, 0.0392, 0.4699], ["Al", 0.1127, 0.2065, 0.596], ["Hf", 0.5209, 0.4442, 0.8124], ["Al", 0.489, 0.2641, 0.5937], ["O", 0.7382, 0.4544, 0.3489], ["Hf", 0.477, 0.609, 0.6915], ["O", 0.1582, 0.6219, 0.8187], ["Al", 0.8354, 0.9796, 0.573], ["Hf", 0.9932, 0.0947, 0.714], ["Hf", 0.0334, 0.7265, 0.603], ["O", 0.507, 0.7852, 0.4919], ["O", 0.5945, 0.7942, 0.7327], ["O", 0.0567, 0.2793, 0.3512], ["O", 0.7095, 0.1591, 0.8511], ["O", 0.9331, 0.7135, 0.53], ["O", 0.5331, 0.1499, 0.592], ["O", 0.3368, 0.7833, 0.3548], ["O", 0.3078, 0.1223, 0.4869], ["O", 0.4903, 0.9374, 0.5629], ["Al", 0.2569, 0.7921, 0.8246], ["Al", 0.3193, 0.6078, 0.3535], ["O", 0.3354, 0.4745, 0.3267], ["O", 0.0396, 0.376, 0.6226], ["O", 0.4591, 0.6844, 0.3961], ["O", 0.6802, 0.0779, 0.6296], ["O", 0.1768, 0.6867, 0.637], ["O", 0.3728, 0.5066, 0.4953], ["O", 0.4887, 0.144, 0.2722], ["O", 0.7466, 0.0298, 0.5247], ["O", 0.7486, 0.511, 0.6807], ["Al", 0.4968, 0.8172, 0.3466], ["O", 0.8728, 0.7252, 0.2872], ["O", 0.2179, 0.8351, 0.8839], ["O", 0.6618, 0.8306, 0.8325], ["O", 0.642, 0.9495, 0.3469], ["Hf", 0.0057, 0.4373, 0.5402], ["O", 0.2183, 0.3293, 0.556], ["O", 0.3379, 0.6738, 0.706], ["Al", 0.793, 0.4372, 0.6273], ["Al", 0.7048, 0.7076, 0.408], ["Al", 0.6715, 0.8745, 0.4979], ["O", 0.2296, 0.3051, 0.4172], ["O", 0.4813, 0.4647, 0.8856], ["O", 0.1023, 0.8874, 0.3427], ["Al", 0.0586, 0.525, 0.4138], ["Al", 0.8174, 0.751, 0.5573], ["O", 0.1589, 0.0949, 0.5849], ["Al", 0.4981, 0.0079, 0.6251], ["Al", 0.7733, 0.3983, 0.4073], ["O", 0.7904, 0.9269, 0.6503], ["O", 0.4943, 0.9182, 0.684], ["O", 0.1886, 0.5434, 0.561], ["Al", 0.9369, 0.8332, 0.3403], ["Hf", 0.0424, 0.2198, 0.4361], ["O", 0.5719, 0.5941, 0.7687], ["O", 0.4888, 0.4467, 0.6697], ["Hf", 0.6831, 0.9776, 0.6952], ["O", 0.9358, 0.5334, 0.5936], ["O", 0.4261, 0.8879, 0.811], ["O", 0.9372, 0.9248, 0.5435], ["O", 0.1469, 0.2299, 0.6671], ["Hf", 0.1922, 0.5364, 0.6507], ["O", 0.8481, 0.985, 0.7688], ["O", 0.8151, 0.3457, 0.6755], ["Hf", 0.6287, 0.2637, 0.3151], ["Al", 0.0971, 0.2415, 0.8368], ["Al", 0.6415, 0.531, 0.6342], ["Al", 0.6927, 0.754, 0.7754], ["Al", 0.7789, 0.9702, 0.3782], ["Hf", 0.8632, 0.2348, 0.6344], ["O", 0.6728, 0.4368, 0.8074], ["O", 0.0965, 0.1311, 0.485], ["O", 0.1855, 0.4007, 0.8373], ["O", 0.2078, 0.8198, 0.7611], ["O", 0.914, 0.3919, 0.3901], ["Al", 0.0265, 0.5404, 0.7752], ["O", 0.2481, 0.9565, 0.2647], ["O", 0.2387, 0.094, 0.7218], ["Al", 0.8175, 0.8027, 0.6728], ["O", 0.8194, 0.2879, 0.5619], ["O", 0.3689, 0.2045, 0.642], ["Hf", 0.6408, 0.1331, 0.533], ["O", 0.8913, 0.3912, 0.7923], ["Hf", 0.9541, 0.68, 0.4529], ["O", 0.1877, 0.5259, 0.3916], ["O", 0.2903, 0.814, 0.467], ["O", 0.6122, 0.6151, 0.4622], ["Al", 0.2222, 0.3187, 0.3449], ["O", 0.1112, 0.8276, 0.6752], ["Al", 0.3007, 0.4947, 0.556], ["Hf", 0.2914, 0.8148, 0.6928], ["O", 0.6944, 0.3998, 0.2541], ["O", 0.3435, 0.0261, 0.3867], ["O", 0.4499, 0.35, 0.5491], ["O", 0.8612, 0.1286, 0.403], ["O", 0.687, 0.5909, 0.5642], ["O", 0.9348, 0.1921, 0.846], ["O", 0.0607, 0.6645, 0.3925], ["O", 0.6184, 0.2242, 0.7512], ["O", 0.3621, 0.5557, 0.6218], ["O", 0.6538, 0.6753, 0.6605], ["O", 0.1587, 0.8928, 0.5734], ["O", 0.4761, 0.3494, 0.4485], ["O", 0.3784, 0.2954, 0.7781], ["Hf", 0.3257, 0.2954, 0.7], ["O", 0.7729, 0.2028, 0.3097], ["O", 0.1726, 0.1661, 0.869], ["O", 0.8599, 0.1476, 0.7045], ["O", 0.9962, 0.9417, 0.6908], ["O", 0.9291, 0.3994, 0.9025], ["Hf", 0.6157, 0.4526, 0.5037], ["Hf", 0.3314, 0.1086, 0.3152], ["Al", 0.4339, 0.8816, 0.4979], ["O", 0.3442, 0.9714, 0.6485], ["O", 0.859, 0.7321, 0.401], ["O", 0.4495, 0.6983, 0.2969], ["O", 0.6099, 0.2724, 0.5005], ["O", 0.64, 0.0006, 0.7755], ["O", 0.9449, 0.6151, 0.7554], ["O", 0.0139, 0.5498, 0.4804], ["O", 0.1059, 0.4987, 0.7272], ["Al", 0.5183, 0.816, 0.7959], ["O", 0.8832, 0.9377, 0.3466], ["Hf", 0.3091, 0.2887, 0.4888], ["Hf", 0.0169, 0.8072, 0.746], ["O", 0.7152, 0.8171, 0.5533], ["O", 0.4092, 0.6628, 0.8129], ["Hf", 0.253, 0.5325, 0.784], ["Hf", 0.2299, 0.8382, 0.3982], ["Hf", 0.2365, 0.0978, 0.8027], ["O", 0.2435, 0.2045, 0.3135], ["Hf", 0.2091, 0.0189, 0.6444], ["Al", 0.8654, 0.2949, 0.8502], ["O", 0.0838, 0.9292, 0.8039], ["Hf", 0.1171, 0.9836, 0.5128], ["H", 0.1315, 0.8818, 0.3059], ["H", 0.6431, 0.3815, 0.2217], ["H", 0.3018, 0.9364, 0.244], ["H", 0.7225, 0.1099, 0.3123], ["H", 0.2077, 0.1862, 0.9054], ["H", 0.273, 0.9197, 0.8962], ["H", 0.4413, 0.5103, 0.8987], ["H", 0.0055, 0.4757, 0.8932]]}, "definitions": "The barrier for holes is the channel's valence edge less the insulator's, and that for electrons is the insulator's conduction edge less the channel's. By our own rule, the glass's valence edge passes over one filled level for every 20 anions, which in oxides usually puts it 0.2 to 0.7 eV under the highest, and with nitrogen can put it further. Its conduction edge passes over up to as many empty levels that are spread over fewer than ten atoms.", "run_times": ["r²SCAN and HSE06 on the channel in our DFT code, 2 runs (3 to 12 atoms): 17 to 235 s each on 16 vCPUs (AMD EPYC, Intel Xeon).", "melt, quench and vibrations of the glass with PET-MAD, 6 runs (110 atoms): 1,183 to 3,055 s each on 4 vCPUs (AMD EPYC, Intel Xeon).", "r²SCAN relaxation of the glass in our DFT code, 6 runs (110 atoms): 103 to 421 s each on 16 vCPUs (AMD EPYC, Intel Xeon).", "levels of the glass in our DFT code, once with HSE06 and twice with dielectric-dependent PBE0, 6 runs (110 atoms): 289 to 497 s each on 16 vCPUs (AMD EPYC).", "melt and quench of the film with PET-MAD, 16 runs (166 atoms): 999 to 2,696 s each on 4 vCPUs (AMD EPYC, Intel Xeon).", "relaxation of the sheet on the film with PET-MAD and D3, 16 runs (202 atoms): 389 to 1,817 s each on 4 vCPUs (AMD EPYC, Intel Xeon).", "r²SCAN+rVV10 relaxation of the stack in our DFT code, 16 runs (202 atoms): 135 to 577 s each on 16 vCPUs (AMD EPYC, Intel Xeon)."]}